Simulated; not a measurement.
{"material": "amorphous Si₈₂B₁₁Al₇ oxide", "family": "silicate glasses and oxynitrides", "design": {"base": "Si", "second": "B", "second_percent": 11, "third": "Al", "third_percent": 7, "fourth": null, "fourth_percent": 0, "nitrogen": 0}, "nominal_atomic_percent": {"Al": 2.41, "B": 3.78, "O": 65.64, "Si": 28.18}, "method": "The learned potential PET-MAD-S 1.6 cooled 6 melts of about 99 atoms (starting temperature 4300 to 4500 K) at 120 K/ps, with its pressure corrected to DFT's, to 45% of their starting temperature, and then to 300 K in a few ps. r²SCAN+rVV10 then relaxed each glass's atoms and volume at 0 K. Springs kept the hot anions from pairing. So fast a quench leaves more disorder than a real glass has, and the composition may really crystallise or unmix. VASP then calculated the cells in r²SCAN+rVV10 at one k-point, without spin. A cell counts as relaxed if no force is over 0.15 eV/Å. A learned potential proposes how the ions follow a strain or a field, and directions in which it slides are pinned. That can leave one cell's modulus a fifth too high. The moduli are Voigt's averages, an upper bound. Neighbours are counted within 1.32 times the cation's usual distance to its three nearest anions, and their means are over the cations. The mean bond length averages each kind of bond's median. The formation energy is from the elements' crystals and molecules, whose runs had their own cutoff and k-meshes, with no correction. The electrons' responses are plain r²SCAN's. The spectrum is of independent electrons on a finer mesh, with the empty bands raised by HSE06's shift. Tauc's line is fitted where α is 30,000 to 200,000 per cm, and no gap is given where it ends well below the cells' lowest transitions. The index is at 633 nm, from ε∞ in a finite field, with that spectrum's dispersion.", "check_against_measurements": {"summary": "Against measurements on dense films and bulk glasses of oxides and oxynitrides, this method's mean error, and its root-mean-square error in a change, were: density 1% low and 5% (45 cases); Young's modulus 18% low and 21% (29 cases); index 1% high and 3% (34 cases); dielectric constant κ 3% low and 37% (76 cases); Tauc gap 13% low and 23% (31 cases, and 1 with no value). Over amorphous materials of all sorts, they were 1% high and 2% for 50 bond lengths, and 1% high and 13% for 53 coordination numbers. No formation energy or thermal conductivity was compared.", "properties": {"density": {"bar": "met", "least_change_taken_as_resolved": "12%"}, "Young's modulus": {"bar": "missed, with an error in a change of 21% (23% among films), against a bar of 11% and 64% for predicting no change", "least_change_taken_as_resolved": "26%"}, "refractive index": {"bar": "missed, with an error in a change of 4.1% among films, against a bar of 3.5% and 19% for predicting no change", "least_change_taken_as_resolved": "7%"}, "dielectric constant κ": {"bar": "missed, with an error in a change of 37% (45% among films), against a bar of 15% and 90% for predicting no change", "least_change_taken_as_resolved": "57%"}, "Tauc gap": {"bar": "missed, with an error in a change of 23%, against a bar of 9% and 39% for predicting no change", "least_change_taken_as_resolved": "26%"}, "mean bond length": {"bar": "missed, with an error in a change of 2.7% among films, against a bar of 2% and 22% for predicting no change", "least_change_taken_as_resolved": "4%"}, "mean coordination number": {"bar": "missed, with an error in a change of 13% (15% among films), against a bar of 10% and 69% for predicting no change", "least_change_taken_as_resolved": "17%"}}}, "density_g_per_cm3": {"mean": 2.196, "standard_error": 0.066, "cells": 6}, "youngs_modulus_gpa": {"mean": 61.875, "standard_error": 4.298, "cells": 6}, "refractive_index": {"mean": 1.471, "standard_error": 0.006, "cells": 4}, "static_dielectric_constant": {"mean": 3.942, "standard_error": 0.098, "cells": 4}, "tauc_gap_ev": {"mean": 7.81, "standard_error": 0.077, "cells": 4}, "mean_coordination": {"mean": 3.897, "standard_error": 0.013, "cells": 6}, "mean_bond_length_angstrom": {"mean": 1.606, "standard_error": 0.002, "cells": 6}, "formation_energy_ev_per_atom": {"mean": -2.935, "standard_error": 0.009, "cells": 6}, "reuss_lower_bound_on_youngs_modulus_gpa": 51.694, "neighbours": {"Al": {"O": {"number": 4.071, "median_distance_angstrom": 1.733}}, "B": {"O": {"number": 3.0, "median_distance_angstrom": 1.367}}, "O": {"Al": {"number": 0.146, "median_distance_angstrom": 1.733}, "B": {"number": 0.169, "median_distance_angstrom": 1.367}, "Si": {"number": 1.723, "median_distance_angstrom": 1.619}}, "Si": {"O": {"number": 4.0, "median_distance_angstrom": 1.619}}}, "spectrum": {"note": "Near and below the gap it includes the defect states that so fast a quench leaves.", "photon_energy_ev": [6.8, 7.3, 7.8, 8.3, 8.8, 9.3, 9.8, 10.3, 10.8], "epsilon_2": [0.001, 0.009, 0.033, 0.083, 0.204, 0.441, 0.747, 1.093, 1.421]}, "notes_on_the_results": {"remarks": ["HSE06's highest filled and lowest empty levels at Γ, which may be a defect's, lie 7.08, 6.76, 7.05, 6.21 eV apart in the cells. It puts the six levels on each side of the gap 1.13 eV further apart, on average, than r²SCAN does.", "Tauc's line is fitted to the cells' mean r²SCAN spectrum of independent electrons, raised by that much, where α is 30,000 to 200,000 cm⁻¹. α first reaches 10,000 cm⁻¹ at 7.90 eV and 100,000 cm⁻¹ at 9.25 eV.", "The cells' own indices are 1.479, 1.476, 1.478, 1.452, and those cells' mean density is 2.219 g/cm³."]}, "run_times": ["melt and quench on the learned potential PET-MAD-S 1.6 (with VASP's single points, to correct its pressure), 6 runs (99 atoms): 3,811 to 8,782 s each on 4 vCPUs (AMD EPYC, Intel Xeon).", "r²SCAN+rVV10 relaxation in VASP, 6 runs (99 atoms): 194 to 1,673 s each on 16 vCPUs (AMD EPYC, Intel Xeon).", "r²SCAN response to a field in VASP, 4 runs (99 atoms): 1,489 to 2,009 s each on 16 vCPUs (AMD EPYC).", "r²SCAN+rVV10 force constants in VASP, 4 runs (99 atoms): 499 to 813 s each on 16 vCPUs (AMD EPYC).", "r²SCAN+rVV10 elastic constants in VASP, 6 runs (99 atoms): 517 to 2,371 s each on 16 vCPUs (AMD EPYC, Intel Xeon).", "HSE06 levels in VASP, 4 runs (99 atoms): 112 to 212 s each on 16 vCPUs (AMD EPYC).", "r²SCAN optical spectrum in VASP, 4 runs (99 atoms): 604 to 718 s each on 16 vCPUs (AMD EPYC).", "r²SCAN response to a field in VASP (again, by damped steps, as the Born charges had missed their sum rule), 2 runs (99 atoms): 943 to 2,030 s each on 16 vCPUs (AMD EPYC, Intel Xeon)."]}